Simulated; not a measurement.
{"formula": "KHfON", "space_group": "Pca2_1", "property": "refractive index and optical absorption", "method": {"name": "r²SCAN by independent particles, moved to HSE06's gap, without excitons, local fields, phonons or spin–orbit coupling", "program": "dft", "known_error": "In our tests on 54 crystals with direct gaps over 1.2 eV, it missed the refractive index measured below the gap by 3% on average, while Abbe numbers were about a quarter too high, and absorption near the edge was often only half the measured."}, "notes": ["The remaining notes are on the crystal's structure and ground state.", "The gap in r²SCAN is typically 20 to 30% too narrow, by our tests."], "structure": {"cell": {"a": 6.402, "b": 8.356, "c": 5.603}, "sites": [["K", "4a", 0.0733, 0.1286, 0], ["Hf", "4a", 0.087, 0.6032, 0.0301], ["O", "4a", 0.0067, 0.1826, 0.4839], ["N", "4a", 0.1188, 0.5638, 0.391]], "relaxed_in": "r²SCAN", "starting_structure": "a calculated one from the Open Quantum Materials Database"}, "values": {"refractive_index_at_long_wavelengths": 1.92, "electronic_permittivity": 3.68, "refractive_index_at_589_nm": 1.96, "refractive_index_at_589_nm_by_polarisation": {"along a": 1.96, "along b": 1.94, "along c": 1.99}, "birefringence_at_long_wavelengths": 0.036, "birefringence_at_589_nm": 0.048, "abbe_number": 28, "onset_of_direct_absorption_at_1_per_μm_eV": 4.9, "onset_above_band_gap_eV": 0.6, "onset_of_direct_absorption_at_10_per_μm_eV": 5.13, "direct_absorption_at_589_nm_per_μm": 0, "efficiency_of_an_ideal_solar_cell_0.5_μm_thick_by_direct_absorption_percent": 0.0}, "ground_state": {"method": "r²SCAN", "program": "dft", "energy_above_hull_meV_per_atom": 74, "magnetic_order": "none"}, "notes_on_the_results": {"notes": ["Every transition is moved up by 0.74 eV, which makes the least direct gap 4.30 eV, as in HSE06. That is also its band gap.", "The transition across r²SCAN's least direct gap, at Γ, is weak: its Kane energy 2|p|²/m is 0.02 eV, as a mean over polarisations (0.00 along a, 0.00 along b and 0.07 along c). The first transition at that point whose mean Kane energy is 1 eV or more lies 0.64 eV higher.", "Direct absorption that is under 1 per μm, but can still matter in a thick piece, begins at the least direct gap of 4.30 eV.", "Some polarisation reaches 1 per μm at 4.89 eV, and at 5.08 eV all of them do, a spread of 0.19 eV. By axis, it is first reached at 5.07 eV along a, 5.08 eV along b and 4.89 eV along c.", "Up to 11 eV, the mean ε₂, smoothed by 0.1 eV, has peaks of 5.0 at 6.4 eV and 5.5 at 7.6 eV.", "The onsets share the error of HSE06's gap. In our tests on crystals other than halides to which it gave 4 to 6 eV, HSE06 missed 14 measured band gaps by 0.4 eV on average, nearly always too narrow, and 28 edges of absorption by as much, either way."]}, "run_times": {"this_property": ["HSE06 single point with band energies (16 atoms, 24 k-points, bands at 4 k-points): 33 s on 16 vCPUs (Intel Xeon).", "r²SCAN single point with independent-particle optics (16 atoms, 72 k-points, 36-point k-mesh for the optics, 171 bands, k·p interpolation between the k-points): 2.2 min on 4 vCPUs (Intel Xeon).", "r²SCAN single point with independent-particle optics (16 atoms, 72 k-points, 1 k-point for the optics, 52 empty bands): 66 s on 4 vCPUs (Intel Xeon).", "Together these used 22 vCPU-minutes."]}}